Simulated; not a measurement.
{"formula": "C26H26O8", "space_group": "P-1", "property": "spin–orbit splittings at the band edges", "method": {"name": "r²SCAN with spin–orbit coupling", "program": "dft", "known_error": "In our tests on 11 semiconductors with no atom heavier than tellurium, r²SCAN's split-off energies were typically 5% under the measured ones (in Carrier and Wei, arXiv:cond-mat/0403409), while its gaps are usually too narrow, and its spin splittings have had only one test against measurement (Sakano et al., arXiv:1205.3005)."}, "notes": ["The bands, and so the gap, were made self-consistent with spin–orbit coupling, with no atom moved.", "The crystal has an inversion, which with time reversal keeps every level twofold, so no band's spins are split.", "Coordinates of k are in the reciprocal axes of the conventional cell.", "The remaining notes are on the crystal's structure and ground state.", "In a crystal of molecules, the gap in r²SCAN+rVV10 was typically 35 to 45% narrower than by G₀W₀ in our tests."], "structure": {"cell": {"a": 5.835, "b": 8.534, "c": 10.96, "alpha": 94.16, "beta": 97.11, "gamma": 94.29}, "sites": [["C", "2i", 0.0199, 0.0421, 0.1267], ["C", "2i", 0.0254, 0.0758, 0.2627], ["C", "2i", 0.1485, 0.8981, 0.9542], ["C", "2i", 0.1714, 0.9402, 0.0804], ["C", "2i", 0.2398, 0.6076, 0.1228], ["C", "2i", 0.2767, 0.4506, 0.1353], ["C", "2i", 0.2782, 0.6541, 0.4702], ["C", "2i", 0.3276, 0.4736, 0.7759], ["C", "2i", 0.379, 0.8937, 0.1603], ["C", "2i", 0.3642, 0.3164, 0.7868], ["C", "2i", 0.4186, 0.7253, 0.1629], ["C", "2i", 0.492, 0.4097, 0.1866], ["C", "2i", 0.4878, 0.7711, 0.5043], ["H", "2i", 0.0412, 0.7701, 0.6112], ["H", "2i", 0.0666, 0.8202, 0.4317], ["H", "2i", 0.07, 0.6393, 0.0861], ["H", "2i", 0.136, 0.3601, 0.1083], ["H", "2i", 0.1597, 0.5059, 0.7366], ["H", "2i", 0.2732, 0.598, 0.3768], ["H", "2i", 0.2681, 0.8221, 0.9173], ["H", "2i", 0.2763, 0.5608, 0.5333], ["H", "2i", 0.2279, 0.2241, 0.7547], ["H", "2i", 0.3537, 0.2886, 0.4982], ["H", "2i", 0.4899, 0.8624, 0.4395], ["H", "2i", 0.5175, 0.287, 0.1997], ["H", "2i", 0.489, 0.8283, 0.5968], ["O", "2i", 0.035, 0.7841, 0.7053], ["O", "2i", 0.0644, 0.727, 0.4783], ["O", "2i", 0.0794, 0.9777, 0.3346], ["O", "2i", 0.4847, 0.0021, 0.7836]], "relaxed_in": "r²SCAN+rVV10", "starting_structure": "a measured one from the Crystallography Open Database"}, "values": {"r²SCAN_gap_without_the_coupling_eV": 2.91, "r²SCAN_gap_with_the_coupling_eV": 2.91, "valence_top_at": "zone-boundary point k = (0, 0.5, −0.5)", "conduction_bottom_at": "zone-boundary point k = (0.5, −0.5, 0)", "valence_spin_splitting_meV": 0, "valence_spin_splitting_coefficient_α_eV_Å": 0, "conduction_spin_splitting_meV": 0, "conduction_spin_splitting_coefficient_α_eV_Å": 0}, "ground_state": {"method": "r²SCAN+rVV10", "program": "dft", "energy_above_hull_meV_per_atom": 181, "magnetic_order": "none"}, "notes_on_the_results": {"notes": ["Without the coupling, neither edge is a threefold level that lies clear of the other bands, so no split-off energy is given.", "The remaining notes are on the crystal's structure and ground state.", "Its volume ends 9% smaller than in the measured structure from which it began. The calculation leaves out thermal and zero-point expansion."]}, "run_times": {"this_property": ["r²SCAN single point, 2 runs (60 atoms): 7 s (24 k-points) and 13 s (84 k-points) on 16 vCPUs (AMD EPYC).", "r²SCAN single point with band energies, 3 runs (60 atoms, 24 k-points): from 9 s (bands at 15 k-points) to 22 s (bands at 111 k-points) on 16 vCPUs (AMD EPYC), summing to 45 s.", "r²SCAN+SOC single point with band energies (60 atoms, 24 k-points, with a search for the band edges over many further k-points): 21 s on 16 vCPUs (AMD EPYC).", "Together these used 23 vCPU-minutes."]}}